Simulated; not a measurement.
{"property": "core-level binding energies and their shifts (XPS)", "surface": "amorphous SiO₂ with 4.1 OH per nm²", "species": "AlEt3 (triethylaluminium), after a reaction on the surface. It is split into C4H10Al (bonded to the surface's O) and C2H5 (bonded to the surface's Si). Within the adsorbate 1 Al–C bond opened. Within the slab 1 Si–O bond opened.", "structure_from": "r²SCAN+rVV10 in our DFT code relaxed it, after a search with a learned potential. That search was for the whole adsorbate and met this product on the way, so other products may lie lower, and the barrier to it wasn't calculated. In that functional it lies at -1.88 eV from the clean slab and the free adsorbate.", "series": ["Core levels of the products of the adsorption of compounds of Al on amorphous SiO₂ with 4.1 OH per nm², changing the ligands", "Core levels of the products of the adsorption of AlEt3 on hydroxylated amorphous oxides, changing the oxide", "Core levels of the products of the adsorption of AlEt3 on hydroxylated SiO₂, changing its form and face", "Core levels of the products of the adsorption of AlEt3 on the metals, nitrides and oxides that meet in selective deposition, changing the surface", "Core levels of the products of the adsorption of AlEt3 on amorphous SiO₂, changing how the surface is ended"], "slab": "The slab was cut from a glass that the learned potential PET-MAD-S 1.6 quenched from the melt, and that r²SCAN+rVV10 relaxed to zero stress. Its lower part is held, and the cut bonds there are capped with H or OH. That potential chose which silanols to condense, and annealed the top, and r²SCAN+rVV10 then chose among several forms. Here its cell has 60 O, 29 Si, 27 H, Al and 6 C in all, on 1.45 nm², which makes 0.69 of the added species per nm². This is one patch of 1.5 nm² of one glass, whose sites differ from each other and from other patches'. It has strained small rings, and hollows about 5 Å deep. The clean face is metastable, as a rearranged form of a slab of 101 atoms lies about 1.6 eV lower in r²SCAN+rVV10.", "definition": "A binding energy is the energy that takes one electron out of that atom's core shell, with the other electrons relaxed and the nuclei held, as in the main line of an X-ray photoelectron spectrum (XPS). It counts from the clean face's vacuum level, with the substrate's own lines held where they are on the clean face, as spectra are aligned in practice. A measured spectrum counts from the sample's Fermi level, and so lies several eV lower, so it's the distances between the lines here, the substrate's included, that compare with one. A shift is this line less the other, so that a positive one is a higher binding energy. Its initial-state part is the change in the depth of the shell's Kohn–Sham level without a hole, and its final-state part is the rest, which is negative where the hole is better screened. Satellites, multiplets and vibrations are left out.", "method": "Plane-wave PAW DFT in VASP 6.6.1, in r²SCAN, HSE06 and PBEsol, all on that one structure, with a cutoff of 450 eV, real-space projectors, Gaussian smearing of 0.05 eV, the Γ point, and the Coulomb kernel cut off across the vacuum. The PAW files are O, Si_GW, H, Al_GW and C. Each energy is the difference of two self-consistent total energies, with and without the hole (ΔSCF). The hole is spherical and has no spin, and the rest of the core is frozen. The runs have no spin. The electron leaves the slab. Our own classical correction turns the thin slab, with a hole in every cell, into a thick solid with one hole. It treats the hole as a charge in a layered dielectric (after Komsa and Pasquarello, Phys. Rev. Lett. 110, 095505, 2013), whose permittivity is the slab's own answer to a field in r²SCAN. With a hole the bands' fillings are held, with few or no empty bands, so VASP's warnings of too few bands and of their order are expected. The energy is minimised until a step gains under 3 meV, or for at most 16 steps (twice, if those still gain over 30), in PBEsol from the ground state's orbitals, and then in each other functional from the last one's. That aims at the state which grows out of the ground state, though where the hole pulls an empty level down, electrons can drift into it. Charges are Bader's, from critic2, and count the hole's own. They're only a rough guide to a shift, since a hole makes its atom's basin swell, and the border between two atoms of one element moves easily. So a species' gain of Bader electrons overstates what the hole draws from the slab, most of all where its atom is bonded to the surface. A bond here is a distance within about 0.4 Å of the sum of two covalent radii. For H that is 0.3 Å, so a line's fragment may be named without an H that bridges to the surface.", "scale": "The calculation gives only differences, so each functional is made to match one measured line of each element, which no shift depends on: Al 2p3/2 at 72.7 eV from the Fermi level in aluminium (as given by Preobrajenski et al., 2021), with HSE06 made to match r²SCAN on AlCl3 gas instead; C 1s at 290.84 eV in CH4 gas (as given by Wang and Chong, 2025); Si 2p3/2 at 107.1 eV in SiH4 gas (our estimate from the 107.3 eV that Ozaki et al., 2016 give for Si 2p, which we take for the doublet's centre); O 1s at 539.9 eV in H2O gas (as given by Ozaki et al., 2016). ", "known_errors": "Our lab check was on OH, water and small molecules on oxides, half of them on TiO₂. r²SCAN missed 14 measured shifts between two lines of one element in one sample by 0.30 eV on average, or 11% of their mean size (HSE06 by 0.31 eV and PBEsol by 0.29 eV), and by 1.1 at most, and had the right sign in 14 of the 14 of 0.2 eV or more. It missed 4 distances between lines of unlike elements by 0.34 eV on average, or 0.16% (HSE06 by 0.26 eV and PBEsol by 0.53 eV), and by 0.5 at most. That met our own marks. It had no case like this one, with such a species on this sort of substrate, so these values' errors may be larger. The scale of Al is set in a metallic crystal, and carries over to other materials less well. On such scales r²SCAN's binding energies of gases were off from measurements by -0.1 to +0.1 eV for Sn, -1.2 to -0.3 eV for Ti, -1.1 to -0.3 eV for Cr, +0.3 to +0.4 eV for Fe and +0.2 to +0.9 eV for Co (at most 0.3%), and no other element was tested. A distance between such a line and another element's has that error too, and shifts between like compounds should be surer. On the molecules by which we chose the PAW files, r²SCAN's shifts differed on average from those of all-electron PySCF, whose whole core relaxes, by 0.15 eV for Al (6%; 6 molecules; 0.09 eV in the final-state part alone), 0.05 eV for C (1%; 10 molecules; 0.03 eV in the final-state part alone), 0.18 eV for Si (7%; 6 molecules; 0.11 eV in the final-state part alone) and 0.03 eV for O (2%; 8 molecules; 0.05 eV in the final-state part alone). In tests on a few insulators and semiconductors, a line moved by 0.03 eV on average and 0.16 at most with the holes twice as far apart, at the same coverage (21 holes, in PBEsol); by 0.03 eV on average and 0.10 at most with a thicker slab (9 holes, in PBEsol); by 0.01 eV on average and 0.08 at most with a finer k-mesh (15 holes, in PBEsol); by 0.03 eV on average and 0.13 at most with a cutoff of 600 eV and exact projectors (9 holes, in r²SCAN). Between our thin slabs of one compound, the distance of the substrate's own lines from each other varies by up to about 0.4 eV (0.7 in SrTiO₃). No shift of a surface species from a free molecule was checked against measurements, and such a one also has the error of the face's vacuum level. The lines are for this coverage, and include the field of the species in the other cells. In three PBEsol tests outside metals, a quarter of the coverage moved a line by 0.14 to 0.37 eV, or 14 to 27% of the species' change to the vacuum level. A line also depends on its structure: bonds 0.02 Å shorter moved one molecule's Hf 4f by 0.22 eV.", "substrate": {"about": "Its own lines are of a hole on one atom near the clean slab's middle, which is only 5 Å under its outermost atoms, moved by their initial-state shifts to the mean of that element's atoms there.", "binding_energy_eV": {"Si 2p3/2": {"r²SCAN": 108.86, "HSE06": 108.91, "PBEsol": 108.59}, "O 1s": {"r²SCAN": 538.2, "HSE06": 538.17, "PBEsol": 538.16}}, "standard_deviation_of_those_atoms'_levels_in_r²SCAN_eV": {"Si": 0.18, "O": 0.16}, "electronic_permittivity_in_the_slab's_middle_in_r²SCAN": 2.3, "change_of_the_vacuum_level_from_the_clean_face's_in_r²SCAN_eV": -0.23}, "lines": [{"line": "Al 2p3/2", "atom": "Al1", "which_is": "Al in C4H10Al, bonded to 2 C, and to O of the surface", "atoms_like_it_with_itself": 1, "bond_lengths_ang": {"C": [1.95, 1.96], "surface O": [1.73]}, "height_over_the_clean_face's_outermost_heavy_atom_ang": 0.4, "binding_energy_eV": {"r²SCAN": 79.29, "HSE06": 79.3, "PBEsol": 79.16}, "shifts": [{"from": "free AlEt3's Al bonded to 3 C", "eV": {"r²SCAN": 0.38, "HSE06": 0.42, "PBEsol": 0.29}, "initial-state_part_in_r²SCAN_eV": 1.01, "final-state_part_in_r²SCAN_eV": -0.63}], "in_r²SCAN": {"bader_charge_without_and_with_the_hole_e": [2.29, 2.36], "species'_gain_of_bader_electrons_with_the_hole": 0.21, "correction_for_the_hole's_images_already_included_eV": 2.38}}, {"line": "C 1s", "atom": "C2", "which_is": "C in C2H5, bonded to 2 H and C, and to Si of the surface", "atoms_like_it_with_itself": 1, "bond_lengths_ang": {"H": [1.09, 1.11], "C": [1.52], "surface Si": [1.85]}, "height_over_the_clean_face's_outermost_heavy_atom_ang": -1.9, "binding_energy_eV": {"r²SCAN": 289.98, "HSE06": 290.05, "PBEsol": 289.99}, "shifts": [{"from": "free AlEt3's C bonded to 2 H, C and Al", "eV": {"r²SCAN": 0.62, "HSE06": 0.65, "PBEsol": 0.51}, "initial-state_part_in_r²SCAN_eV": 1.55, "final-state_part_in_r²SCAN_eV": -0.93}], "in_r²SCAN": {"bader_charge_without_and_with_the_hole_e": [-0.74, -1.42], "species'_gain_of_bader_electrons_with_the_hole": 0.23, "correction_for_the_hole's_images_already_included_eV": 2.2}}, {"line": "C 1s", "atom": "C3", "which_is": "C in C4H10Al, bonded to 2 H, C and Al", "atoms_like_it_with_itself": 2, "bond_lengths_ang": {"H": [1.1, 1.1], "C": [1.54], "Al": [1.95]}, "height_over_the_clean_face's_outermost_heavy_atom_ang": 1.8, "binding_energy_eV": {"r²SCAN": 289.26, "HSE06": 289.33, "PBEsol": 289.35}, "shifts": [{"from": "free AlEt3's C bonded to 2 H, C and Al", "eV": {"r²SCAN": -0.1, "HSE06": -0.07, "PBEsol": -0.12}, "initial-state_part_in_r²SCAN_eV": 0.5, "final-state_part_in_r²SCAN_eV": -0.6}], "in_r²SCAN": {"bader_charge_without_and_with_the_hole_e": [-0.72, -1.36], "species'_gain_of_bader_electrons_with_the_hole": 0.1, "range_of_the_like_atoms'_initial-state_shifts_from_this_one_eV": [0.0, 0.13], "correction_for_the_hole's_images_already_included_eV": 2.52}}, {"line": "C 1s", "atom": "C4", "which_is": "C in C2H5, bonded to 3 H and C", "atoms_like_it_with_itself": 1, "bond_lengths_ang": {"H": [1.08, 1.09, 1.09], "C": [1.52]}, "height_over_the_clean_face's_outermost_heavy_atom_ang": -1.2, "binding_energy_eV": {"r²SCAN": 289.78, "HSE06": 289.8, "PBEsol": 289.72}, "shifts": [{"from": "free AlEt3's C bonded to 3 H and C", "eV": {"r²SCAN": -0.56, "HSE06": -0.55, "PBEsol": -0.65}, "initial-state_part_in_r²SCAN_eV": 0.42, "final-state_part_in_r²SCAN_eV": -0.98}], "in_r²SCAN": {"bader_charge_without_and_with_the_hole_e": [0.07, -1.11], "species'_gain_of_bader_electrons_with_the_hole": 0.15, "correction_for_the_hole's_images_already_included_eV": 2.23}}, {"line": "C 1s", "atom": "C5", "which_is": "C in C4H10Al, bonded to 3 H and C", "atoms_like_it_with_itself": 2, "bond_lengths_ang": {"H": [1.09, 1.09, 1.09], "C": [1.53]}, "height_over_the_clean_face's_outermost_heavy_atom_ang": 0.3, "binding_energy_eV": {"r²SCAN": 289.92, "HSE06": 289.93, "PBEsol": 289.89}, "shifts": [{"from": "free AlEt3's C bonded to 3 H and C", "eV": {"r²SCAN": -0.43, "HSE06": -0.42, "PBEsol": -0.48}, "initial-state_part_in_r²SCAN_eV": 0.32, "final-state_part_in_r²SCAN_eV": -0.75}], "in_r²SCAN": {"bader_charge_without_and_with_the_hole_e": [0.04, -1.11], "species'_gain_of_bader_electrons_with_the_hole": 0.08, "correction_for_the_hole's_images_already_included_eV": 2.37}}, {"line": "Si 2p3/2", "atom": "Si6", "which_is": "surface Si bonded to 3 O, and to C of the species", "atoms_like_it_with_itself": 1, "bond_lengths_ang": {"O": [1.62, 1.62, 1.64], "species C": [1.85]}, "height_over_the_clean_face's_outermost_heavy_atom_ang": -3.5, "binding_energy_eV": {"r²SCAN": 107.99, "HSE06": 108.04, "PBEsol": 107.79}, "shifts": [{"from": "the substrate's own line", "eV": {"r²SCAN": -0.87, "HSE06": -0.87, "PBEsol": -0.8}, "initial-state_part_in_r²SCAN_eV": -0.63, "final-state_part_in_r²SCAN_eV": -0.24}], "in_r²SCAN": {"bader_charge_without_and_with_the_hole_e": [3.11, 2.97], "correction_for_the_hole's_images_already_included_eV": 2.14}}, {"line": "O 1s", "atom": "O7", "which_is": "surface O bonded to Si, and to Al of the species", "atoms_like_it_with_itself": 1, "bond_lengths_ang": {"Si": [1.59], "species Al": [1.73]}, "height_over_the_clean_face's_outermost_heavy_atom_ang": -0.1, "binding_energy_eV": {"r²SCAN": 537.09, "HSE06": 537.05, "PBEsol": 537.1}, "shifts": [{"from": "the substrate's own line", "eV": {"r²SCAN": -1.12, "HSE06": -1.12, "PBEsol": -1.06}, "initial-state_part_in_r²SCAN_eV": -0.96, "final-state_part_in_r²SCAN_eV": -0.16}], "in_r²SCAN": {"bader_charge_without_and_with_the_hole_e": [-1.63, -0.9], "correction_for_the_hole's_images_already_included_eV": 2.3}}], "agreement_of_the_functionals": {"shifts_whose_sign_they_agree_on": 6, "shifts_whose_sign_they_disagree_on": 0, "other_shifts_within_0.1_eV_of_zero_in_one_or_more": 1, "their_mean_span": "0.09 eV, or 15% of the shifts' mean size"}, "clean_face's_top_atoms'_binding_energies_in_r²SCAN_eV": ["O bonded to H and Si, 0.0 Å deep: 537.80", "O bonded to H and Si, 0.4 Å deep: 538.92", "Si bonded to 4 O, 1.7 Å deep: 108.88", "O bonded to 2 Si, 2.8 Å deep: 538.15"], "structure": {"about": "In Å, with z along the outward normal. The atoms with lines are numbered, and the rest of the species and the slab's nearest atoms follow.", "cell_ang": [[12.048, 0.0, 0.0], [-0.184, 12.041, 0.0], [0.0, 0.0, 23.0]], "atoms": ["Al1 0.00 0.00 0.00", "C2 -0.59 -1.70 -2.27", "C3 -0.07 -1.31 1.44", "C4 -1.62 -2.58 -1.58", "C5 2.93 0.60 -0.13", "Si6 0.29 -2.09 -3.86", "O7 -1.50 0.65 -0.54", "C 1.55 0.99 -0.67", "H 3.74 1.16 -0.60", "H 3.00 0.77 0.95", "H 3.14 -0.46 -0.29", "H 1.54 0.93 -1.76", "H 1.37 2.06 -0.46", "C 1.10 -2.29 1.54", "H 2.06 -1.78 1.63", "H 1.01 -2.96 2.40", "H 1.16 -2.93 0.65", "H -1.02 -1.85 1.39", "H -0.13 -0.73 2.38", "H -1.16 -3.45 -1.12", "H -2.14 -2.03 -0.81", "H -2.38 -2.91 -2.28", "H 0.29 -1.53 -1.61", "H -1.01 -0.72 -2.49", "Si -1.96 1.79 -1.56", "O -0.60 -2.51 -5.15", "O 0.99 -0.67 -4.21", "O 1.40 -3.28 -3.65", "O 0.84 -4.51 -1.36", "H -3.67 -0.38 -1.13", "O -1.34 1.49 -3.05", "O -1.54 -5.72 -1.59", "O -4.20 -1.07 -1.55", "H -4.43 -4.14 -1.96", "O -3.58 1.80 -1.56", "O -3.03 -1.76 -4.53", "H -0.69 3.62 -0.85", "O -4.00 -4.72 -1.32", "O -1.58 3.29 -1.07", "Si 0.03 -5.88 -1.73", "O 5.29 -1.58 -1.69", "O 2.41 1.53 -4.36", "O 3.04 -2.93 -1.70", "O -5.94 0.89 -2.16", "O -2.42 -4.30 -4.82", "Si -2.15 -2.82 -5.38", "O 3.43 -0.78 -3.33", "Si 4.09 -2.09 -2.62"]}, "run_times": ["the ground state of a slab in VASP, in PBEsol and then r²SCAN and then HSE06, with its answer to a field (123 atoms): 987 s on 16 vCPUs (Intel Xeon).", "a core hole of a slab in VASP, in PBEsol and then r²SCAN and then HSE06, 7 runs (123 atoms): 617 to 907 s each on 16 vCPUs (AMD EPYC, Intel Xeon)."]}